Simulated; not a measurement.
{"formula": "RbSc(CO3)2", "space_group": "C2/c", "property": "spin–orbit splittings at the band edges", "method": {"name": "r²SCAN with spin–orbit coupling", "program": "dft", "known_error": "In our tests on 11 semiconductors with no atom heavier than tellurium, r²SCAN's split-off energies were typically 5% under the measured ones (in Carrier and Wei, arXiv:cond-mat/0403409), while its gaps are usually too narrow, and its spin splittings have had only one test against measurement (Sakano et al., arXiv:1205.3005)."}, "notes": ["The bands, and so the gap, were made self-consistent with spin–orbit coupling, with no atom moved.", "The crystal has an inversion, which with time reversal keeps every level twofold, so no band's spins are split.", "Coordinates of k are in the reciprocal axes of the conventional cell.", "The remaining notes are on the crystal's structure and ground state.", "The gap in r²SCAN is typically 20 to 30% too narrow, by our tests."], "caution": "The crystal's structure or ground state is in some doubt; see the notes after the results.", "values": {"r²SCAN_gap_without_the_coupling_eV": 4.27, "r²SCAN_gap_with_the_coupling_eV": 4.27, "valence_top_at": "Γ", "conduction_bottom_at": "zone-boundary point k = (0, 1, 0)", "valence_spin_splitting_meV": 0, "valence_spin_splitting_coefficient_α_eV_Å": 0, "conduction_spin_splitting_meV": 0, "conduction_spin_splitting_coefficient_α_eV_Å": 0}, "structure": {"cell": {"a": 8.587, "b": 9.525, "c": 6.959, "beta": 110.31}, "sites": [["Rb", "4e", 0, 0.1003, 0.25], ["Sc", "4e", 0, 0.6635, 0.25], ["C", "8f", 0.2052, 0.3921, 0.2116], ["O", "8f", 0.086, 0.3362, 0.0655], ["O", "8f", 0.1559, 0.1727, 0.7103], ["O", "8f", 0.1881, 0.4877, 0.7844]], "relaxed_in": "r²SCAN", "starting_structure": "a calculated one from the Alexandria database"}, "ground_state": {"method": "r²SCAN", "program": "dft", "energy_above_hull_meV_per_atom": 11, "magnetic_order": "none"}, "notes_on_the_results": {"notes": ["Without the coupling, neither edge is a threefold level that lies clear of the other bands, so no split-off energy is given.", "The remaining notes are on the crystal's structure and ground state.", "The crystal lies 11 meV per atom above another structure of this formula, one from our own calculations in space group R-3."]}, "run_times": {"this_property": ["r²SCAN+SOC single point with band energies (20 atoms, 45 k-points, with a search for the band edges over many further k-points): 32 s on 16 vCPUs (Intel Xeon)."]}}